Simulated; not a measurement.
{"material": "amorphous SiO₂/largely crystalline HfO₂ with an oxide layer of 75% Mo and 25% Pb", "family": "dipole layers between amorphous silica and largely crystalline hafnia", "design": {"dopant": "Mo", "codopant": "Pb", "share": 25}, "added_cations_1e14_per_cm2": {"Mo": 5.44, "Pb": 1.81}, "method": "Learned potentials made this structure. NEP89 quenched the two films, and PET-MAD relaxed them, and then, with every mass set to 25 u, melted the middle of the stack at 5000 K, held it at 3200 K for 4.5 ps, cooled it to 1400 K in 9 ps and then to 100 K, and relaxed it. r²SCAN at 500 eV (PAW, Γ point, dipole correction) then relaxed it for up to 12 steps, towards 0.12 eV/Å. Atoms tagged 0 stayed where the potentials put them, and those tagged 2 moved as one body. The undoped stacks' and crystalline oxides' values were calculated beforehand in the DFT code, with the same PAW files. A threshold shift is the vacuum step of a blank, which is the same stack with a layer of HfO₂, less this stack's.", "check_against_measurements": "This method missed its check: for six elements, differences between mean shifts were 0.32 V off, where 0.25 was allowed and predicting no change gives 0.44. That supports a large change's direction, and not its size. The other quantities are unchecked. No measured shift was compared for Mo. No measured shift was compared for Pb.", "limits": "There is no silicon channel, gate metal or fixed charge, and the layer was put at the interface by hand. The potentials have no explicit long-range electrostatics. PET-MAD's energies favour large dipoles more than r²SCAN's do, so it probably exaggerates differences between layers. The slab's free faces can set its gap. The melt's height is fixed by an assumed volume for each oxide, which the added thickness mostly repeats.", "note": "This is one small glass. Its step scatters from glass to glass by 0.6 to 1.2 V, depending on the layer, so only the mean of many is a prediction. A state's shares are as the DFT code divides it among the atoms, and another division would give other shares.", "zero_of_the_shifts": "The blank only adds HfO₂ to HfO₂, which should shift nothing, yet its vacuum step lies 0.26 ± 0.05 V from that of the stack with no layer, for an unknown cause. So the zero of these shifts is unsure by about that much, and those from the blank were mostly more negative than the measured ones.", "threshold_shift_of_all_cells_V": {"mean": -0.467, "standard_error": 0.072, "cells": 124, "mean_from_the_stack_with_no_layer": -0.209}, "r2SCAN": {"vacuum_step_hafnia_less_silica_eV": -1.122, "slab_gap_eV": 2.587, "highest_filled_state_shares": {"O": 0.7, "Si": 0.02, "Hf": 0.03, "Mo": 0.02, "Pb": 0.23}, "lowest_empty_state_shares": {"O": 0.38, "Si": 0.0, "Hf": 0.05, "Mo": 0.57, "Pb": 0.0}, "threshold_shift_V": -0.293, "largest_force_left_eV_per_angstrom": 0.111, "dopants": {"Mo": {"effective_coordination_number": 3.9, "oxygen_bond_angstrom": 1.771, "share_of_its_oxygens_on_Si": 0.12, "share_of_its_oxygens_on_Hf": 0.62}, "Pb": {"effective_coordination_number": 4.31, "oxygen_bond_angstrom": 2.401, "share_of_its_oxygens_on_Si": 0.1, "share_of_its_oxygens_on_Hf": 0.8}}, "Si_O_Si_bridges": 46, "oxygens_on_one_Si": 4, "O_O_bonds": 0}, "structure_from_the_learned_potentials": {"cell_angstrom": [10.5, 10.5, 31.0], "elements": "O O O O O Si Si O Si Si Si O Si Si O O O Si O Si Si O O Si Si Si O O O O O Si O O O O O O O O Si O O O Si O O O O O O O O Si O O O Si Si O Si Si Si O Si O Si O O O O O Hf O O O Hf O Hf O O O O O O O Hf O O O Hf Hf O O O O Hf O O O O O O Hf Hf O Hf O Hf O O Hf O O Hf Hf O O Hf O Hf O Hf O Hf O Hf O O Hf O Hf O O Hf O O O O O O O Hf Hf O O Mo O Mo O O O Pb Mo O O O Mo Pb O O O O O O Mo O O O Mo O O", "tags": "1010110000001111001011010011000100110011101000010101110010110100101101102112222212121122122122212121111111122221112221122112111222121212212112111111111111111111111111111111", "positions_angstrom": [[9.514, 7.56, 10.565], [6.463, 9.793, 5.496], [8.475, 6.072, 12.441], [7.145, 3.904, 5.877], [6.143, 4.944, 12.76], [9.13, 0.958, 9.148], [5.062, 9.721, 6.334], [4.737, 3.018, 6.42], [2.286, 0.317, 6.413], [1.471, 7.931, 7.682], [6.609, 5.971, 8.769], [3.157, 4.156, 8.15], [2.247, 6.342, 11.658], [9.676, 6.157, 11.353], [1.39, 8.278, 9.264], [3.075, 5.876, 12.976], [5.326, 6.929, 8.394], [5.747, 4.28, 6.611], [2.775, 7.856, 11.327], [3.699, 2.698, 7.609], [9.684, 9.091, 11.093], [4.522, 1.634, 11.311], [3.79, 0.089, 5.777], [6.214, 3.842, 13.988], [8.681, 3.822, 6.444], [6.807, 9.943, 8.763], [9.482, 10.088, 9.879], [5.962, 10.285, 12.481], [4.597, 8.189, 6.224], [6.177, 4.528, 8.162], [0.676, 4.201, 8.788], [3.529, 1.476, 10.07], [8.748, 3.639, 8.064], [8.982, 10.395, 5.557], [0.656, 6.176, 12.018], [6.769, 5.902, 10.368], [1.889, 9.407, 7.125], [8.011, 6.479, 8.048], [9.633, 2.259, 9.983], [7.503, 0.913, 9.018], [2.164, 4.094, 9.431], [4.516, 2.015, 8.828], [5.906, 2.337, 13.399], [9.978, 0.842, 7.773], [9.97, 1.032, 6.157], [5.452, 10.163, 7.873], [8.366, 7.775, 5.734], [2.35, 2.623, 10.145], [2.732, 6.909, 7.43], [0.721, 9.39, 11.54], [0.962, 0.732, 5.549], [7.548, 3.846, 14.83], [2.853, 10.44, 10.159], [1.99, 9.076, 10.549], [9.45, 2.54, 5.798], [2.49, 1.681, 7.287], [6.349, 7.633, 12.285], [7.912, 9.303, 6.075], [6.804, 9.105, 11.78], [6.583, 9.174, 10.159], [9.066, 6.73, 6.788], [6.901, 6.125, 11.974], [4.341, 6.862, 7.085], [4.889, 5.607, 6.18], [5.102, 1.137, 12.705], [9.337, 5.275, 6.107], [9.729, 3.742, 9.334], [8.409, 9.301, 12.12], [0.046, 7.358, 7.119], [2.514, 5.312, 10.432], [9.399, 4.855, 10.442], [7.828, 9.237, 7.708], [9.62, 9.387, 23.964], [6.883, 8.886, 21.442], [4.418, 5.963, 18.034], [0.233, 0.637, 23.685], [6.952, 7.636, 25.055], [5.8, 2.387, 25.494], [4.361, 2.385, 23.975], [2.992, 9.378, 25.437], [9.486, 0.936, 15.896], [0.548, 5.887, 25.5], [5.1, 4.045, 19.805], [5.801, 5.89, 25.494], [4.43, 2.41, 21.932], [7.186, 5.498, 21.4], [6.953, 4.137, 25.06], [2.991, 5.881, 25.448], [10.145, 3.688, 16.468], [0.234, 4.135, 23.688], [9.618, 2.387, 23.967], [0.099, 0.734, 21.056], [2.955, 0.635, 23.489], [5.481, 4.135, 23.679], [2.992, 2.377, 25.453], [9.933, 6.445, 17.424], [9.619, 5.887, 23.963], [5.591, 0.327, 20.337], [0.549, 2.384, 25.504], [4.512, 5.556, 21.858], [8.83, 0.536, 19.935], [0.471, 1.413, 18.885], [9.226, 1.141, 13.203], [9.1, 4.428, 17.84], [8.062, 7.163, 21.393], [9.748, 5.931, 21.873], [9.075, 0.9, 17.882], [5.482, 7.633, 23.669], [4.364, 5.883, 23.974], [2.958, 7.623, 23.489], [8.24, 2.39, 25.432], [5.303, 8.826, 20.174], [2.414, 5.566, 15.788], [7.309, 0.046, 17.621], [1.701, 7.632, 25.074], [1.699, 4.132, 25.08], [8.208, 4.137, 23.475], [6.474, 7.14, 19.641], [2.27, 7.965, 21.414], [8.208, 0.641, 23.475], [6.949, 0.637, 25.058], [1.647, 9.876, 21.133], [7.513, 0.391, 21.43], [8.24, 9.387, 25.425], [0.42, 4.365, 21.268], [6.557, 7.452, 16.41], [3.42, 0.835, 21.322], [2.956, 4.124, 23.496], [0.55, 9.384, 25.502], [4.365, 9.383, 23.966], [1.781, 1.997, 21.073], [1.701, 0.633, 25.076], [2.179, 4.012, 19.543], [0.236, 7.637, 23.68], [3.631, 5.421, 20.11], [5.801, 9.387, 25.488], [8.24, 5.891, 25.427], [8.963, 7.742, 19.676], [8.211, 7.635, 23.473], [9.463, 9.689, 21.915], [3.699, 7.497, 20.142], [5.479, 0.637, 23.673], [6.019, 3.945, 21.574], [6.132, 9.483, 16.457], [2.45, 2.657, 17.186], [1.975, 0.037, 15.901], [10.244, 7.831, 18.479], [4.798, 0.71, 16.407], [2.069, 2.332, 18.795], [1.208, 7.745, 19.446], [3.776, 0.762, 13.616], [3.393, 1.182, 19.214], [9.705, 3.431, 14.344], [3.137, 4.777, 14.49], [7.347, 9.818, 14.866], [4.266, 8.928, 15.298], [10.18, 9.167, 14.29], [9.052, 10.424, 14.441], [5.889, 2.116, 18.549], [8.177, 2.65, 18.159], [10.068, 9.403, 17.711], [10.04, 4.406, 19.567], [1.886, 5.886, 21.266], [7.158, 5.268, 17.812], [7.088, 2.314, 21.284], [6.031, 6.638, 17.936], [5.25, 8.721, 18.154], [9.928, 2.485, 21.861], [4.89, 4.273, 14.904], [3.55, 0.031, 15.304], [2.21, 3.393, 14.142], [4.017, 9.332, 21.814]]}, "structure_after_r2SCAN": {"cell_angstrom": [10.5, 10.5, 31.0], "elements": "O O O O O Si Si O Si Si Si O Si Si O O O Si O Si Si O O Si Si Si O O O O O Si O O O O O O O O Si O O O Si O O O O O O O O Si O O O Si Si O Si Si Si O Si O Si O O O O O Hf O O O Hf O Hf O O O O O O O Hf O O O Hf Hf O O O O Hf O O O O O O Hf Hf O Hf O Hf O O Hf O O Hf Hf O O Hf O Hf O Hf O Hf O Hf O O Hf O Hf O O Hf O O O O O O O Hf Hf O O Mo O Mo O O O Pb Mo O O O Mo Pb O O O O O O Mo O O O Mo O O", "tags": "1010110000001111001011010011000100110011101000010101110010110100101101102112222212121122122122212121111111122221112221122112111222121212212112111111111111111111111111111111", "positions_angstrom": [[9.538, 7.567, 10.544], [6.463, 9.793, 5.496], [8.502, 6.1, 12.431], [7.145, 3.904, 5.877], [6.15, 4.998, 12.746], [9.137, 0.957, 9.15], [5.062, 9.721, 6.334], [4.737, 3.018, 6.42], [2.286, 0.317, 6.413], [1.471, 7.931, 7.682], [6.609, 5.971, 8.769], [3.157, 4.156, 8.15], [2.27, 6.346, 11.651], [9.697, 6.17, 11.34], [1.394, 8.263, 9.261], [3.087, 5.878, 12.971], [5.326, 6.929, 8.394], [5.747, 4.28, 6.611], [2.8, 7.857, 11.31], [3.699, 2.698, 7.609], [9.724, 9.096, 11.074], [4.439, 1.53, 11.397], [3.79, 0.089, 5.777], [6.266, 3.861, 13.934], [8.681, 3.822, 6.444], [6.807, 9.943, 8.763], [9.515, 10.083, 9.852], [6.083, 10.313, 12.512], [4.597, 8.189, 6.224], [6.177, 4.528, 8.162], [0.676, 4.201, 8.788], [3.534, 1.466, 10.083], [8.748, 3.639, 8.064], [8.982, 10.395, 5.557], [0.678, 6.19, 11.998], [6.789, 5.924, 10.362], [1.889, 9.407, 7.125], [8.011, 6.479, 8.048], [9.637, 2.26, 9.983], [7.512, 0.912, 9.017], [2.168, 4.094, 9.431], [4.516, 2.015, 8.828], [6.044, 2.39, 13.25], [9.978, 0.842, 7.773], [9.97, 1.032, 6.157], [5.452, 10.163, 7.873], [8.366, 7.775, 5.734], [2.368, 2.628, 10.153], [2.732, 6.909, 7.43], [0.755, 9.405, 11.519], [0.962, 0.732, 5.549], [7.58, 3.908, 14.791], [2.856, 10.43, 10.1], [2.014, 9.071, 10.528], [9.45, 2.54, 5.798], [2.49, 1.681, 7.287], [6.402, 7.668, 12.282], [7.912, 9.303, 6.075], [6.88, 9.132, 11.78], [6.598, 9.19, 10.164], [9.066, 6.73, 6.788], [6.93, 6.16, 11.968], [4.341, 6.862, 7.085], [4.889, 5.607, 6.18], [5.191, 1.135, 12.755], [9.337, 5.275, 6.107], [9.729, 3.744, 9.335], [8.474, 9.345, 12.098], [0.046, 7.358, 7.119], [2.529, 5.315, 10.422], [9.405, 4.864, 10.436], [7.828, 9.237, 7.708], [9.975, 8.925, 24.301], [7.244, 8.461, 21.792], [4.88, 5.545, 18.34], [0.588, 0.175, 24.021], [7.307, 7.174, 25.392], [6.155, 1.924, 25.831], [4.716, 1.923, 24.312], [3.347, 8.916, 25.774], [9.935, 0.504, 16.289], [0.903, 5.425, 25.837], [5.572, 3.656, 20.136], [6.156, 5.428, 25.831], [4.811, 1.948, 22.262], [7.497, 5.163, 21.812], [7.308, 3.675, 25.397], [3.346, 5.419, 25.785], [10.176, 3.498, 16.4], [0.589, 3.673, 24.024], [9.973, 1.925, 24.304], [0.462, 0.262, 21.395], [3.31, 0.173, 23.826], [5.836, 3.673, 24.015], [3.347, 1.915, 25.79], [10.465, 5.985, 17.773], [9.974, 5.425, 24.3], [5.952, -0.121, 20.686], [0.904, 1.922, 25.841], [4.843, 5.061, 22.196], [9.151, 0.05, 20.288], [0.826, 0.869, 19.286], [9.281, 1.238, 13.669], [9.496, 4.012, 18.066], [8.46, 6.775, 21.721], [10.101, 5.443, 22.193], [9.451, 0.381, 18.248], [5.837, 7.171, 24.006], [4.718, 5.421, 24.311], [3.313, 7.161, 23.825], [8.594, 1.928, 25.769], [5.702, 8.384, 20.474], [2.584, 5.575, 15.844], [7.678, -0.429, 17.944], [2.056, 7.17, 25.41], [2.054, 3.67, 25.417], [8.563, 3.675, 23.812], [6.969, 6.794, 19.895], [2.686, 7.507, 21.73], [8.563, 0.179, 23.812], [7.304, 0.175, 25.394], [2.018, 9.406, 21.524], [7.86, -0.041, 21.788], [8.595, 8.925, 25.762], [0.776, 3.925, 21.567], [6.909, 7.095, 16.648], [3.796, 0.38, 21.65], [3.311, 3.662, 23.833], [0.905, 8.922, 25.838], [4.72, 8.921, 24.303], [2.147, 1.531, 21.396], [2.056, 0.171, 25.412], [2.701, 3.507, 19.83], [0.591, 7.175, 24.016], [4.049, 4.969, 20.405], [6.156, 8.925, 25.824], [8.595, 5.428, 25.764], [9.495, 7.261, 20.048], [8.566, 7.172, 23.809], [9.809, 9.219, 22.253], [4.149, 7.031, 20.487], [5.834, 0.175, 24.01], [6.414, 3.538, 21.937], [6.457, 9.118, 16.732], [2.592, 2.109, 17.49], [2.397, -0.46, 16.045], [10.734, 7.382, 18.809], [5.127, 0.324, 16.725], [2.414, 1.838, 19.144], [1.739, 7.38, 19.714], [4.072, 0.734, 13.891], [3.767, 0.718, 19.53], [9.719, 3.558, 14.278], [3.185, 4.779, 14.488], [7.643, 9.634, 15.147], [4.758, 8.678, 15.306], [10.364, 9.135, 14.205], [9.299, 10.342, 14.74], [6.351, 1.691, 19.023], [8.681, 2.201, 18.439], [10.456, 8.933, 18.027], [10.556, 3.894, 19.798], [2.247, 5.445, 21.525], [7.649, 4.938, 18.103], [7.432, 1.892, 21.491], [6.459, 6.281, 18.199], [5.61, 8.291, 18.437], [10.275, 2.006, 22.194], [4.906, 4.162, 14.832], [3.968, -0.259, 15.472], [2.195, 3.431, 14.2], [4.405, 8.873, 22.14]]}, "run_times": ["melt and quench of 2 cells with the learned potential PET-MAD, 64 runs (172 atoms): 2,298 to 9,386 s each on 4 vCPUs (AMD EPYC, Intel Xeon).", "r²SCAN relaxation, 128 runs (172 atoms): 112 to 1,208 s each on 16 vCPUs (AMD EPYC, Intel Xeon).", "HSE06 single point, 4 runs (172 atoms): 526 to 946 s each on 16 vCPUs (AMD EPYC, Intel Xeon)."]}